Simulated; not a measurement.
{"formula": "Hf4CTe5", "space_group": "C2/m", "property": "orbital make-up of the electronic states", "method": {"name": "r²SCAN, with Löwdin's projections of the states", "program": "our DFT code", "known_error": "In our tests on 61 crystals, our DFT code and VASP agreed within 0.05 eV on a centre and 1 point on a share nine times in ten, but another choice of orbitals often changes a share by 10 to 60% of itself, and typically moves a centre by 0.1 eV, or by 0.3 for an early metal's d and 0.7 for a metal's p."}, "notes": ["Our DFT code projects the states on free atoms' orbitals, made orthogonal by Löwdin's method, and our own script averages over energy, so counts and shares are approximate.", "A shell's centre is the mean energy of the middle 80% of its filled states, over all its element's atoms, and its marks are the means around their 10% and 90% points. Its count includes its share of the bonds, so a formally empty shell has one too.", "Energies are from the Fermi level, and states are counted down to −17 eV. A shell may have gaps between its marks, so its centre is a mean and needn't be a level. Weight in a distant band can pull a mark far out, and the centre too.", "Densities of states are of both spins, and are converged to about 5%, except beside narrow peaks and in dips. Those at the Fermi level are averaged over about 0.1 eV, so beside a steep edge they take in its tail.", "The rest of the states lies in shells that aren't named, such as most elements' outer s, or in no orbital, as between the atoms. Most metals' empty p shells aren't projected on, so their neighbours' counts and shares take in part of that weight.", "These states are calculated without spin–orbit coupling, which would split Hf 5d and Te 5p."], "values": {"filled_shells": {"Hf 5d": {"electrons_per_atom": 2.9, "centre_eV": null, "lower_mark_eV": null, "upper_mark_eV": -0.6}, "C 2p": {"electrons_per_atom": 3.4, "centre_eV": -3.63, "lower_mark_eV": -5.2, "upper_mark_eV": -2.5}, "Te 5s": {"electrons_per_atom": 1.8, "centre_eV": -11.21, "lower_mark_eV": -12.1, "upper_mark_eV": -7.8}, "Te 5p": {"electrons_per_atom": 4.3, "centre_eV": -2.79, "lower_mark_eV": -4.8, "upper_mark_eV": -0.9}}, "states_at_the_fermi_level_per_eV_per_atom": 0.46, "mean_states_per_eV_per_atom_in_ranges_from_the_fermi_level": {"−1.5 to 0 eV": 0.49, "−0.3 to 0 eV": 0.4, "0 to 0.3 eV": 0.42, "0 to 1.5 eV": 0.29}, "shares_at_the_fermi_level_percent": {"Hf 5d": 57, "Te 5p": 38, "C 2p": 1, "Te 5s": 1, "the rest": 3}, "states_at_the_fermi_level_per_eV_per_atom_of_its_element": {"Hf 5d": 0.66, "C 2p": 0.049, "Te 5s": 0.005, "Te 5p": 0.35}}, "structure": {"cell": {"a": 17.436, "b": 3.718, "c": 7.866, "beta": 102.23}, "sites": [["Hf", "4i", 0.133, 0, 0.0654], ["Hf", "4i", 0.4987, 0, 0.2012], ["C", "2a", 0, 0, 0], ["Te", "2c", 0, 0, 0.5], ["Te", "4i", 0.3303, 0, 0.1804], ["Te", "4i", 0.336, 0, 0.6584]], "relaxed_in": "r²SCAN", "starting_structure": "a calculated one from the Alexandria database"}, "ground_state": {"method": "r²SCAN", "program": "our DFT code", "energy_above_hull_meV_per_atom": 101, "magnetic_order": "none"}, "notes_on_the_results": {"notes": ["Part of Hf 5d lies far down, among the s bands, which pull its lower mark down to −8.7 eV, and can pull its centre too, which comes out at −2.98 eV, so neither is given as a value.", "Within 1.5 eV of the Fermi level the density of states, per eV and atom and averaged over about 0.1 eV, is highest (0.71) at the lower end of that range. Within 1.5 eV of the Fermi level it is lowest (0.20) at +1.20 eV."]}, "run_times": {"this_property": ["Our DFT code, r²SCAN single point with density of states (10 atoms, 500 k-points, 2,916-point k-mesh for the density of states): 75 s on 16 vCPUs (AMD EPYC)."]}}